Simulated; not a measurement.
{"formula": "Si2Se3S", "space_group": "Cm", "property": "band gap", "method": {"name": "HSE06, without phonons or spin–orbit coupling, but for the values that name the coupling", "program": "dft", "known_error": "In our tests on 150 semiconductors to which it gave 1 to 4 eV, HSE06 missed the measured gap by 0.3 eV on average, and was up to about 1 eV too narrow in ionic ones."}, "notes": ["HSE06's band edges were sought on its k-mesh, at points where the ground state's bands lie at or near their edges, and where its own levels pointed to a narrower gap. So a place that symmetry doesn't fix is usually taken from those bands, and is only rough.", "Coordinates of k are in the reciprocal axes of the conventional cell."], "values": {"band_gap_eV": 2.9, "gap_type": "indirect", "valence_top_at": "near k = (0.66, 0, −0.59)", "conduction_bottom_at": "zone-boundary point k = (1, 0, 0)", "least_direct_gap_eV": 3.15, "least_direct_gap_at": "zone-boundary point k = (1, 0, 0)", "band_gap_with_spin_orbit_eV": 2.89}, "structure": {"cell": {"a": 11.294, "b": 5.759, "c": 5.855, "beta": 121.01}, "sites": [["Si", "4b", 0, 0.2467, 0], ["Se", "2a", 0.1248, 0, 0.3472], ["Se", "2a", 0.3727, 0, 0.0863], ["Se", "2a", 0.6225, 0, 0.9012], ["S", "2a", 0.8865, 0, 0.6876]], "relaxed_in": "r²SCAN+rVV10", "starting_structure": "a calculated one from the Open Quantum Materials Database"}, "ground_state": {"method": "r²SCAN+rVV10", "program": "dft", "energy_above_hull_meV_per_atom": 17, "band_gap_eV": 2.26, "magnetic_order": "none"}, "notes_on_the_results": {"notes": ["The gap with spin–orbit coupling is HSE06's, less the 0.01 eV that the coupling takes from the gap in r²SCAN on this structure."]}, "run_times": {"this_property": ["HSE06 single point with band energies (6 atoms, 60 k-points, bands at 3 k-points): 2.1 min on 16 vCPUs (AMD EPYC).", "r²SCAN single point, 2 runs (6 atoms): 3 s (60 k-points) and 7 s (245 k-points) on 4 vCPUs (AMD EPYC).", "r²SCAN single point with band energies, 2 runs (6 atoms, 60 k-points): 9 s (bands at 118 k-points) and 9 s (bands at 15 k-points) on 4 vCPUs.", "r²SCAN+SOC single point with band energies (6 atoms, 60 k-points, with a search for the band edges): 51 s on 16 vCPUs (AMD EPYC).", "Together these used 50 vCPU-minutes.", "Of these, the runs added for a study of the band edges with spin–orbit coupling used 15 vCPU-minutes."]}}